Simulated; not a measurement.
{"formula": "Mn6Ru6Ga3Ge", "space_group": "R-3m", "property": "magnetic ground state among collinear orders", "method": {"name": "r²SCAN", "program": "dft", "known_error": "On metals of V to Ni other than oxides and halides in our tests, it told rightly whether a magnet has a net moment or is an antiferromagnet in 82 of 96, made strong magnets' net moments 14% too large on average, and gave moments to 13 of 22 that have no magnetic order. Its competing phases and elements may have used any of our builds. Put on one zero, their energies agreed within 0.13 meV per atom in nine of ten, but about one magnetic run in fifty ended in another state."}, "notes": ["The moments are spins alone, and a site's is that within a sphere whose radius is about 0.4 of its atom's shortest bond.", "A label such as Mn1 counts that element's sites, in the structure's order.", "Plain r²SCAN's moments in the antiferromagnetic metals that we tested were about right where the measured ones are large, but 1 to 2 μB too high where those are about 2 μB or less. Plain r²SCAN also gives moments, small or large, to many metals that have no magnetic order.", "r²SCAN's large moments on Mn made several metals' volumes over 5% too large in our tests."], "caution": "Some of these results are doubtful; see the notes after them.", "structure": {"cell": {"a": 4.235, "c": 41.485}, "sites": [["Mn", "6c", 0, 0, 0.0627], ["Mn", "6c", 0, 0, 0.1247], ["Mn", "6c", 0, 0, 0.3739], ["Ru", "6c", 0, 0, 0.1872], ["Ru", "6c", 0, 0, 0.3116], ["Ru", "6c", 0, 0, 0.4371], ["Ga", "3a", 0, 0, 0], ["Ga", "6c", 0, 0, 0.2488], ["Ge", "3b", 0, 0, 0.5]], "relaxed_in": "r²SCAN", "starting_structure": "a calculated one, made by putting other elements into a structure from the Materials Project or the Crystallography Open Database and relaxing it with the learned potential PET-OMat"}, "values": {"magnetic_order": "antiferromagnetic", "kind_of_order_is_decided_in_this_method": true, "net_moment_μB_per_formula_unit": 0.0, "site_moments_μB": {"Mn1": [3.34, -3.34], "Mn2": [3.38, -3.38], "Mn3": [3.49, -3.49], "Ru2": [0.11, -0.11]}, "list_of_orders": [{"order": "the ground state's order (spins opposed in all of the Mn1–Mn2 pairs at 2.61 Å, all of the Mn1–Mn3 pairs at 2.62 Å, all of the Mn2–Mn2 pairs at 4.20 Å, none of the Mn3–Mn3 pairs at 4.21 Å and none of the Mn2–Mn2 pairs at 4.24 Å)", "energy_meV_per_magnetic_atom": -167}, {"order": "spins opposed in all of the Mn1–Mn2 pairs at 2.61 Å, all of the Mn1–Mn3 pairs at 2.62 Å, all of the Mn2–Mn2 pairs at 4.20 Å, all of the Mn3–Mn3 pairs at 4.21 Å and none of the Mn2–Mn2 pairs at 4.24 Å", "energy_meV_per_magnetic_atom": -157}, {"order": "spins opposed in all of the Mn1–Mn2 pairs at 2.61 Å, all of the Mn1–Mn3 pairs at 2.62 Å, none of the Mn2–Mn2 pairs at 4.20 Å, none of the Mn3–Mn3 pairs at 4.21 Å and none of the Mn2–Mn2 pairs at 4.24 Å", "energy_meV_per_magnetic_atom": -147}, {"order": "parallel spins", "energy_meV_per_magnetic_atom": 0}]}, "ground_state": {"method": "r²SCAN", "program": "dft", "energy_above_hull_meV_per_atom": 0}, "notes_on_the_results": {"notes": ["By their coarse meshes of k-points, the list's energies can be several meV off.", "Spins are opposed in all of the Mn1–Mn2 pairs at 2.57 Å and in all of the Mn1–Mn3 pairs at 2.61 Å.", "This is the lowest state found from 44 collinear starts. The list's distances and energies, per Mn, are from rougher runs with fewer k-points, on the structure relaxed from parallel spins. With the two compared states relaxed and with the full k-points, this state lies 177 meV per Mn below parallel spins. The list leaves out further states, from −147 up."]}}